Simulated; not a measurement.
{"formula": "NiIr5Zn6", "space_group": "Cmmm", "property": "Bader charges", "method": {"name": "r²SCAN, with Bader's analysis of the density", "program": "our DFT code", "known_error": "In our tests on over 100 crystals, our DFT code's and VASP's mean charges of an element differed by 0.01 e in the median, and by about 0.3 e at most, in perchlorates, where our DFT code's match a calculation with all the electrons."}, "notes": ["Sites are numbered by element in the order of the structure's list, and are given only where an element's atoms differ by 0.05 e or more.", "A Bader charge is not an oxidation state: in a salt it's usually smaller, and in an alloy it also counts how the atoms share the space.", "Our own script averages the atoms' charges, and gives any maximum of the density on a bond between two like atoms of a non-metal or metalloid to those atoms.", "Electrons between the atoms, as in an electride, count as an atom's unless the density has a maximum there.", "The values leave out spin–orbit coupling."], "values": {"mean_charges_e": {"Ni": 0.01, "Ir": -0.68, "Zn": 0.57}, "charges_of_unlike_sites_e": {"Ir1": -0.71, "Ir2": -0.73, "Ir3": -0.62}, "mean_basin_volumes_Å3": {"Ni": 11.9, "Ir": 17.7, "Zn": 9.8}}, "structure": {"cell": {"a": 4.211, "b": 12.632, "c": 5.987}, "sites": [["Ni", "2a", 0, 0, 0], ["Ir", "2d", 0, 0, 0.5], ["Ir", "4i", 0, 0.334, 0], ["Ir", "4j", 0, 0.3346, 0.5], ["Zn", "4l", 0, 0.5, 0.2433], ["Zn", "8n", 0, 0.1648, 0.2481]], "relaxed_in": "r²SCAN", "starting_structure": "a calculated one from the Alexandria database"}, "ground_state": {"method": "r²SCAN", "program": "our DFT code", "energy_above_hull_meV_per_atom": 49, "magnetic_order": "none"}, "run_times": {"this_property": ["Our DFT code, r²SCAN single point with Bader charges (12 atoms, 540 k-points): 81 s on 4 vCPUs (Intel Xeon)."]}}